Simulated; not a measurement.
{"formula": "Rb4LaY3Te8", "space_group": "R-3m", "property": "electric field gradients and quadrupole couplings", "method": {"name": "r²SCAN+rVV10", "program": "dft", "known_error": "In our tests on 74 crystals, 83 quadrupole couplings of various elements lay typically 10% from the measured ones, and within 25% four times in five, though small ones can be far off."}, "notes": ["The gradients are for atoms at rest. Vzz is the tensor's principal value of largest size. A coupling is the size of eQVzz/h, for the isotope's tabulated quadrupole moment Q (Stone, IAEA, INDC(NDS)-0833, 2021). A site's number counts its element's sites in the structure's order.", "Spin–orbit coupling is left out, which can move the gradients at and beside Te. In our tests it moved some heavy elements' by next to nothing, and Bi's in Bi₂Se₃ by over half.", "The remaining notes are on the crystal's structure and ground state.", "The gap in r²SCAN+rVV10 is typically 20 to 30% too narrow, by our tests.", "With spin–orbit coupling a gap in r²SCAN+rVV10 is usually too narrow, so it needn't be nearer the real one than the gap without."], "caution": "Some of these results are doubtful; see the notes after them.", "structure": {"cell": {"a": 9.091, "c": 25.306}, "sites": [["Rb", "3a", 0, 0, 0], ["Rb", "9e", 0.5, 0, 0], ["La", "3b", 0, 0, 0.5], ["Y", "9d", 0.5, 0, 0.5], ["Te", "6c", 0, 0, 0.2336], ["Te", "18h", 0.1617, 0.8383, 0.0983]], "relaxed_in": "r²SCAN+rVV10", "starting_structure": "a calculated one from the Alexandria database"}, "values": {"sites": {"Rb1": {"Vzz_1e21_V_per_m2": -3.58, "asymmetry": 0.0, "isotope": "87Rb", "quadrupole_coupling_size_MHz": 11.5, "highest_NQR_line_MHz": 5.77}, "Rb2": {"Vzz_1e21_V_per_m2": -3.1, "asymmetry": 0.07, "isotope": "87Rb", "quadrupole_coupling_size_MHz": 10.0, "highest_NQR_line_MHz": 5.01}, "La": {"Vzz_1e21_V_per_m2": 1.72, "asymmetry": 0.0, "Vzz_axis": "along c", "isotope": "139La", "quadrupole_coupling_size_MHz": 8.58, "highest_NQR_line_MHz": 1.84}, "Y": {"Vzz_1e21_V_per_m2": 0.61, "asymmetry": 0.92}, "Te1": {"Vzz_1e21_V_per_m2": -1.69, "asymmetry": 0.0}, "Te2": {"Vzz_1e21_V_per_m2": -5.27, "asymmetry": 0.28}}}, "ground_state": {"method": "r²SCAN+rVV10", "program": "dft", "energy_above_hull_meV_per_atom": 5, "magnetic_order": "none"}, "notes_on_the_results": {"notes": ["Where the asymmetry is near 1, Vzz's sign and axis say little."]}, "run_times": {"this_property": ["r²SCAN+rVV10 single point with electric field gradients (16 atoms, 4×4×4 k-mesh): 34 s on 4 vCPUs (Intel Xeon)."]}}